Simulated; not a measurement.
{"formula": "MgHfO3", "space_group": "Pnma", "property": "effective masses", "method": {"name": "r²SCAN without spin–orbit coupling or phonons, as the bare bands' conductivity masses, averaged over each edge's carriers at 300 K", "program": "The DFT code and BoltzTraP2 26.3.1", "known_error": "In our tests against HSE06 with spin–orbit coupling, r²SCAN's mean masses were 8% off for the electrons of 12 semiconductors and 13% off for the holes of nine, which were mostly too light."}, "notes": ["A carrier's mass is the harmonic mean over directions.", "The distance to the next band is the least at one k-point, among the states within 0.1 eV of the edge.", "The remaining notes are on the crystal's structure and ground state.", "The gap in r²SCAN is typically 20 to 30% too narrow, by our tests."], "caution": "The crystal's structure or ground state is in some doubt; see the notes after the results.", "values": {"electron_mass_mₑ": 1.2, "electron_masses_by_direction_mₑ": {"along b": 0.99, "along c": 1.3, "along a": 1.4}, "electron_density_of_states_mass_mₑ": 1.8, "effective_density_of_conduction_states_at_300_K_per_cm3": 5.9e+19, "conduction_bottom_at": "Γ", "distance_to_the_next_conduction_band_eV": 0.0, "hole_mass_mₑ": 1.1, "hole_masses_by_direction_mₑ": {"along a": 0.74, "along b": 1.0, "along c": 2.2}, "hole_density_of_states_mass_mₑ": 1.0, "effective_density_of_valence_states_at_300_K_per_cm3": 2.6e+19, "valence_top_at": "Γ", "distance_to_the_next_valence_band_eV": 0.14}, "structure": {"cell": {"a": 5.463, "b": 7.788, "c": 5.299}, "sites": [["Mg", "4c", 0.0385, 0.25, 0.4973], ["Hf", "4a", 0, 0, 0], ["O", "4c", 0.4188, 0.25, 0.3683], ["O", "8d", 0.1745, 0.5705, 0.3308]], "relaxed_in": "r²SCAN", "starting_structure": "a guess, made by putting other elements into another crystal's structure, and relaxing or resizing it with learned potentials"}, "ground_state": {"method": "r²SCAN", "program": "dft", "energy_above_hull_meV_per_atom": 108, "magnetic_order": "none"}, "notes_on_the_results": {"notes": ["The remaining notes are on the crystal's structure and ground state.", "Another structure of this formula, one from Alexandria in space group R3c, lies 76 meV per atom below the crystal."]}, "run_times": {"this_property": ["r²SCAN single point with band energies, 6 runs (20 atoms, 36 k-points): from 7 s (bands at 54 k-points) to 19 s (bands at 320 k-points) on 16 vCPUs (AMD EPYC), summing to 83 s.", "BoltzTraP2, band interpolation and Boltzmann transport (20 atoms, 9 bands, 605 irreducible k-points): 20 s on 4 vCPUs (Intel Xeon).", "Together these used 23 vCPU-minutes."]}}